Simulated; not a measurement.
{"material": "amorphous Y₀.₇Zr₀.₃O₁.₆₅ on Si", "family": "amorphous insulators on silicon, germanium and other cubic channels", "design": {"channel": "Si", "host": "Y", "guest": "Zr", "share": 0.3, "nitrogen": 0}, "what": "one periodic stack of amorphous Y₀.₇Zr₀.₃O₁.₆₅ and Si(001), with two interfaces", "formula": "Y28Zr12O82Si88", "method": "A stack is periodic, with two abrupt interfaces on Si(001), and has no native oxide, interlayer, hydrogen or fixed charge. The insulator has just enough extra anions to take the electrons of the faces' cut bonds. The insulator was melted and quenched between the faces by the learned potential PET-MAD, with every mass set to 25 u, under restraints that keep the channel whole, its back bonds free of anions, the anions apart and the film unpolarised. Then r²SCAN relaxed it for up to about eight steps at one k-point, with the channel's inner planes held, and lined up the two sides by the potentials at their atoms. The insulator's edges are medians over 6 cells of the glass alone, which PET-MAD quenched and r²SCAN relaxed. They are from PBE0 with 1/ε∞ of exact exchange, in one snapshot of PET-MAD's zero-point and 300 K vibrations. The channel's edges are HSE06's at r²SCAN's lattice, with the valence edge raised as spin–orbit coupling raises r²SCAN's. The code is our DFT code, but for the channel's lattice and spin–orbit shift and the glass's ε∞, which are VASP's.", "check_against_measurements": {"summary": "This method failed its check, against internal photoemission from one group on 12 channels and photoemission from seven groups on silicon. Between channels, a change in the insulator's conduction edge over the channel's valence edge was 0.68 eV off (root mean square), where 0.5 was allowed and predicting no change gives 0.70. A change of insulator was 0.69 eV off for electrons, against 0.64, and 0.87 for holes, against 0.92. Without silica, both were about twice as far off as predicting no change. Against internal photoemission, the conduction edges of insulators other than silica lay 0.5 eV too low on silicon, on average, and 0.5 eV too high on germanium. Barriers for holes were 0.7 eV too high on average, and Al₂O₃'s and HfO₂'s on silicon 0.9 to 2.3 eV too high. Nine of the alloy channels weren't compared, SiGe among them. The channel's gap, which the barrier for electrons subtracts, is unchecked, as are the density, the permittivity and the bonds.", "properties": {}}, "caveats": ["The potential feels no long-range field, and it sets where the ions near the interface end up, and so the interface's dipole. Melting eight pairs again in r²SCAN moved their mean barriers by up to 0.7 eV, and the standard errors leave that out.", "A stack has a gap if r²SCAN gives it over 0.3 eV at its one k-point. The others are averaged in, and the mean is unsound if they are the majority.", "By our own rule, a cell is partly crystallised if its cations' strongest Bragg peak is over half a perfect crystal's. Glassy ones have 0.15 to 0.4 of it, and some lie between.", "The hybrid's gaps of these glasses can miss those of real films by about 2 eV either way. Silica's is 9.9 eV against a measured 8.9 (Afanas'ev and Stesmans, 2000)."], "against_photoemission": "This very pair wasn't compared. In the check's Y₂O₃ on Si, the insulator's conduction edge over the channel's valence edge is 0.13 eV below the median of 2 series of measurements (whose values span 0.4 eV), and the barrier for holes is 0.14 eV below the median of 2 series of measurements (whose values span 0.8 eV). This design may miss by another amount.", "this_stack": {"electron_barrier_ev": 1.756, "hole_barrier_ev": 3.159, "r2scan_gap_at_one_k_point_ev": 0.705}, "mean_of_all_stacks": {"electron_barrier_ev": 1.788, "hole_barrier_ev": 3.127, "percent_with_a_gap": 100.0}, "partly_crystallised": false, "strongest_bragg_peak_of_the_cations": 0.401, "mean_atom_of_the_channel_faces": {"bonds_to_insulator_anions": 2.062, "bonds_to_insulator_cations": 0.0, "bonds_along_the_face": 0.0, "share_with_under_four_bonds": 0.0}, "largest_force_left_ev_angstrom": 0.099, "quench_ps": 13.8, "structure_from_learned_potential": {"lattice_angstrom": [[10.88, 0.0, 0.0], [0.0, 10.88, 0.0], [0.0, 0.0, 29.964]], "sites_fractional": [["Si", 0.0155, 0.0108, 0.4475], ["Si", 0.2143, 0.2232, 0.4547], ["Si", 0.9731, 0.4785, 0.455], ["Si", 0.309, 0.7417, 0.487], ["Si", 0.4609, 0.9815, 0.4552], ["Si", 0.7652, 0.2706, 0.4545], ["Si", 0.5222, 0.5154, 0.4495], ["Si", 0.7263, 0.7222, 0.4607], ["Si", 0.1178, 0.3736, 0.4102], ["Si", 0.3592, 0.1199, 0.408], ["Si", 0.1314, 0.8678, 0.408], ["Si", 0.3642, 0.6328, 0.4163], ["Si", 0.628, 0.3736, 0.4058], ["Si", 0.8708, 0.1274, 0.4085], ["Si", 0.6216, 0.8758, 0.4153], ["Si", 0.8716, 0.6275, 0.4109], ["Si", 0.9975, 0.2493, 0.3627], ["Si", 0.2433, 0.9948, 0.3613], ["Si", 0.9991, 0.7504, 0.3642], ["Si", 0.249, 0.502, 0.3666], ["Si", 0.4955, 0.2461, 0.3643], ["Si", 0.7459, 0.9969, 0.3653], ["Si", 0.4958, 0.7507, 0.3671], ["Si", 0.752, 0.5019, 0.3624], ["Si", 0.125, 0.125, 0.3177], ["Si", 0.375, 0.375, 0.3177], ["Si", 0.125, 0.625, 0.3177], ["Si", 0.375, 0.875, 0.3177], ["Si", 0.625, 0.125, 0.3177], ["Si", 0.875, 0.375, 0.3177], ["Si", 0.625, 0.625, 0.3177], ["Si", 0.875, 0.875, 0.3177], ["Si", 0.0, 0.0, 0.2723], ["Si", 0.25, 0.25, 0.2723], ["Si", 0.0, 0.5, 0.2723], ["Si", 0.25, 0.75, 0.2723], ["Si", 0.5, 0.0, 0.2723], ["Si", 0.75, 0.25, 0.2723], ["Si", 0.5, 0.5, 0.2723], ["Si", 0.75, 0.75, 0.2723], ["Si", 0.125, 0.375, 0.2269], ["Si", 0.375, 0.125, 0.2269], ["Si", 0.125, 0.875, 0.2269], ["Si", 0.375, 0.625, 0.2269], ["Si", 0.625, 0.375, 0.2269], ["Si", 0.875, 0.125, 0.2269], ["Si", 0.625, 0.875, 0.2269], ["Si", 0.875, 0.625, 0.2269], ["Si", 0.0, 0.25, 0.1815], ["Si", 0.25, 0.0, 0.1815], ["Si", 0.0, 0.75, 0.1815], ["Si", 0.25, 0.5, 0.1815], ["Si", 0.5, 0.25, 0.1815], ["Si", 0.75, 0.0, 0.1815], ["Si", 0.5, 0.75, 0.1815], ["Si", 0.75, 0.5, 0.1815], ["Si", 0.125, 0.125, 0.1362], ["Si", 0.375, 0.375, 0.1362], ["Si", 0.125, 0.625, 0.1362], ["Si", 0.375, 0.875, 0.1362], ["Si", 0.625, 0.125, 0.1362], ["Si", 0.875, 0.375, 0.1362], ["Si", 0.625, 0.625, 0.1362], ["Si", 0.875, 0.875, 0.1362], ["Si", 0.0001, 0.0009, 0.0888], ["Si", 0.2517, 0.2493, 0.0926], ["Si", 0.997, 0.5023, 0.091], ["Si", 0.2484, 0.7546, 0.0889], ["Si", 0.4962, 0.004, 0.0883], ["Si", 0.7494, 0.2533, 0.0891], ["Si", 0.5008, 0.5036, 0.0932], ["Si", 0.7428, 0.7555, 0.0899], ["Si", 0.1315, 0.3786, 0.0493], ["Si", 0.3728, 0.1353, 0.0431], ["Si", 0.1248, 0.8768, 0.0402], ["Si", 0.3858, 0.6321, 0.0476], ["Si", 0.6223, 0.3855, 0.0462], ["Si", 0.877, 0.1323, 0.0428], ["Si", 0.6194, 0.8827, 0.0407], ["Si", 0.8706, 0.628, 0.0463], ["Si", 0.0301, 0.2426, 0.0022], ["Si", 0.2327, 0.0274, 0.9972], ["Si", 0.9685, 0.7699, 0.999], ["Si", 0.272, 0.4925, 0.0073], ["Si", 0.4778, 0.289, 0.0008], ["Si", 0.7679, 0.9903, 0.9973], ["Si", 0.5162, 0.7329, 0.9951], ["Si", 0.7297, 0.524, 0.999], ["Y", 0.1668, 0.4348, 0.8192], ["Zr", 0.5085, 0.7218, 0.721], ["O", 0.0439, 0.6263, 0.6985], ["O", 0.86, 0.7385, 0.7901], ["Y", 0.6598, 0.8098, 0.811], ["Zr", 0.7337, 0.6841, 0.5838], ["O", 0.3334, 0.0466, 0.8545], ["O", 0.4177, 0.3519, 0.5755], ["O", 0.4517, 0.7568, 0.9466], ["Y", 0.6103, 0.3757, 0.5445], ["O", 0.534, 0.0613, 0.7513], ["Y", 0.0277, 0.1506, 0.9054], ["O", 0.2068, 0.4411, 0.747], ["O", 0.2013, 0.9001, 0.7878], ["O", 0.1574, 0.4627, 0.5828], ["O", 0.492, 0.0659, 0.499], ["O", 0.7863, 0.4287, 0.5711], ["O", 0.2088, 0.5674, 0.9669], ["Zr", 0.9727, 0.4691, 0.5682], ["O", 0.109, 0.1184, 0.4728], ["Y", 0.0083, 0.4359, 0.7161], ["O", 0.4623, 0.8142, 0.7823], ["O", 0.2866, 0.1414, 0.7671], ["O", 0.6725, 0.825, 0.735], ["O", 0.12, 0.245, 0.7005], ["O", 0.3687, 0.6661, 0.5296], ["O", 0.5618, 0.1463, 0.5836], ["O", 0.9184, 0.6482, 0.576], ["O", 0.823, 0.5207, 0.7316], ["Y", 0.3454, 0.5847, 0.904], ["O", 0.0258, 0.5308, 0.5031], ["O", 0.8691, 0.8803, 0.9895], ["O", 0.179, 0.4855, 0.8877], ["O", 0.6462, 0.857, 0.5826], ["O", 0.1898, 0.1201, 0.5837], ["Y", 0.0279, 0.5129, 0.9307], ["O", 0.7424, 0.0179, 0.8065], ["O", 0.3904, 0.9597, 0.593], ["O", 0.5954, 0.1647, 0.8693], ["O", 0.8045, 0.8492, 0.8756], ["Zr", 0.7079, 0.0237, 0.7344], ["O", 0.8873, 0.9414, 0.706], ["O", 0.8688, 0.375, 0.4696], ["Y", 0.7582, 0.6775, 0.9094], ["O", 0.9866, 0.2806, 0.568], ["O", 0.9749, 0.7019, 0.951], ["Y", 0.1368, 0.2884, 0.626], ["O", 0.6675, 0.3575, 0.6536], ["O", 0.7311, 0.0345, 0.9476], ["O", 0.5573, 0.2507, 0.9584], ["O", 0.4786, 0.3614, 0.7128], ["Zr", 0.2801, 0.7311, 0.7988], ["Y", 0.2323, 0.6123, 0.6751], ["Y", 0.2984, 0.4652, 0.5317], ["O", 0.168, 0.9673, 0.6891], ["O", 0.7856, 0.7432, 0.6445], ["Y", 0.8297, 0.5404, 0.8076], ["O", 0.1183, 0.6512, 0.8119], ["O", 0.4797, 0.439, 0.4938], ["O", 0.3002, 0.9818, 0.9522], ["O", 0.946, 0.9595, 0.4928], ["Zr", 0.5065, 0.0398, 0.6417], ["O", 0.4553, 0.625, 0.6637], ["O", 0.7785, 0.48, 0.9491], ["Y", 0.9898, 0.7897, 0.8423], ["O", 0.6932, 0.3781, 0.8119], ["O", 0.0569, 0.9826, 0.8652], ["Zr", 0.0307, 0.0756, 0.7072], ["O", 0.5719, 0.5755, 0.759], ["O", 0.966, 0.3971, 0.6433], ["O", 0.5128, 0.4606, 0.8875], ["O", 0.6836, 0.0494, 0.6655], ["O", 0.9148, 0.5975, 0.8738], ["O", 0.1198, 0.127, 0.9805], ["Y", 0.0085, 0.0946, 0.5473], ["Y", 0.6744, 0.3795, 0.7256], ["O", 0.5806, 0.5814, 0.5857], ["Zr", 0.3088, 0.3017, 0.7236], ["Y", 0.344, 0.9678, 0.7302], ["Y", 0.821, 0.2623, 0.6205], ["O", 0.0146, 0.1005, 0.7751], ["O", 0.3136, 0.7171, 0.7305], ["Y", 0.9899, 0.7743, 0.5247], ["O", 0.4686, 0.8808, 0.6775], ["O", 0.637, 0.6409, 0.9813], ["Y", 0.4809, 0.4321, 0.6425], ["O", 0.2812, 0.404, 0.6623], ["O", 0.9715, 0.3952, 0.7936], ["Zr", 0.5208, 0.483, 0.8183], ["O", 0.3817, 0.1312, 0.6747], ["O", 0.5631, 0.9126, 0.8728], ["O", 0.778, 0.7554, 0.5112], ["O", 0.8178, 0.0834, 0.5756], ["Y", 0.3722, 0.149, 0.5518], ["O", 0.843, 0.1826, 0.8788], ["O", 0.3842, 0.8693, 0.4788], ["Y", 0.4413, 0.7499, 0.5976], ["Y", 0.8685, 0.7231, 0.7135], ["Zr", 0.1652, 0.0669, 0.817], ["Y", 0.8705, 0.219, 0.8045], ["Y", 0.1932, 0.9309, 0.6176], ["O", 0.7848, 0.2029, 0.7373], ["Y", 0.4696, 0.1506, 0.8133], ["O", 0.9966, 0.3121, 0.9552], ["O", 0.7015, 0.2252, 0.5013], ["O", 0.3716, 0.3923, 0.9857], ["Zr", 0.39, 0.9128, 0.8977], ["O", 0.3013, 0.7752, 0.8715], ["O", 0.0129, 0.9075, 0.5831], ["Y", 0.6661, 0.0289, 0.5358], ["O", 0.9627, 0.1195, 0.6464], ["O", 0.3589, 0.5742, 0.8274], ["O", 0.2686, 0.2745, 0.502], ["O", 0.6639, 0.6293, 0.8468], ["Y", 0.8376, 0.9453, 0.6308], ["O", 0.4113, 0.3382, 0.8019], ["O", 0.1715, 0.7711, 0.5022], ["O", 0.1146, 0.2312, 0.8497], ["Y", 0.6551, 0.3262, 0.9045], ["O", 0.6251, 0.6132, 0.4703], ["O", 0.2541, 0.7429, 0.6212], ["Zr", 0.72, 0.0261, 0.8793]]}, "structure_after_r2scan": {"lattice_angstrom": [[10.88, 0.0, 0.0], [0.0, 10.88, 0.0], [0.0, 0.0, 29.964]], "sites_fractional": [["Si", 0.0231, 0.0035, 0.4456], ["Si", 0.2236, 0.215, 0.4538], ["Si", 0.9831, 0.4733, 0.4542], ["Si", 0.3242, 0.7332, 0.4875], ["Si", 0.472, 0.974, 0.4546], ["Si", 0.7719, 0.2676, 0.4542], ["Si", 0.5284, 0.5086, 0.4454], ["Si", 0.7371, 0.7078, 0.4594], ["Si", 0.126, 0.3678, 0.4098], ["Si", 0.366, 0.1109, 0.4075], ["Si", 0.1421, 0.857, 0.4085], ["Si", 0.371, 0.6295, 0.416], ["Si", 0.6344, 0.3657, 0.4038], ["Si", 0.8765, 0.1223, 0.4087], ["Si", 0.631, 0.8686, 0.4157], ["Si", 0.8815, 0.6224, 0.4092], ["Si", 0.9986, 0.2491, 0.3625], ["Si", 0.2415, 0.9929, 0.361], ["Si", 0.002, 0.7534, 0.3633], ["Si", 0.2513, 0.5021, 0.3663], ["Si", 0.4956, 0.2433, 0.3635], ["Si", 0.7476, 0.9961, 0.3651], ["Si", 0.498, 0.7503, 0.3667], ["Si", 0.7542, 0.501, 0.3617], ["Si", 0.125, 0.125, 0.3177], ["Si", 0.375, 0.375, 0.3177], ["Si", 0.125, 0.625, 0.3177], ["Si", 0.375, 0.875, 0.3177], ["Si", 0.625, 0.125, 0.3177], ["Si", 0.875, 0.375, 0.3177], ["Si", 0.625, 0.625, 0.3177], ["Si", 0.875, 0.875, 0.3177], ["Si", 0.0, 0.0, 0.2723], ["Si", 0.25, 0.25, 0.2723], ["Si", 0.0, 0.5, 0.2723], ["Si", 0.25, 0.75, 0.2723], ["Si", 0.5, 0.0, 0.2723], ["Si", 0.75, 0.25, 0.2723], ["Si", 0.5, 0.5, 0.2723], ["Si", 0.75, 0.75, 0.2723], ["Si", 0.125, 0.375, 0.2269], ["Si", 0.375, 0.125, 0.2269], ["Si", 0.125, 0.875, 0.2269], ["Si", 0.375, 0.625, 0.2269], ["Si", 0.625, 0.375, 0.2269], ["Si", 0.875, 0.125, 0.2269], ["Si", 0.625, 0.875, 0.2269], ["Si", 0.875, 0.625, 0.2269], ["Si", 0.0, 0.25, 0.1815], ["Si", 0.25, 0.0, 0.1815], ["Si", 0.0, 0.75, 0.1815], ["Si", 0.25, 0.5, 0.1815], ["Si", 0.5, 0.25, 0.1815], ["Si", 0.75, 0.0, 0.1815], ["Si", 0.5, 0.75, 0.1815], ["Si", 0.75, 0.5, 0.1815], ["Si", 0.125, 0.125, 0.1362], ["Si", 0.375, 0.375, 0.1362], ["Si", 0.125, 0.625, 0.1362], ["Si", 0.375, 0.875, 0.1362], ["Si", 0.625, 0.125, 0.1362], ["Si", 0.875, 0.375, 0.1362], ["Si", 0.625, 0.625, 0.1362], ["Si", 0.875, 0.875, 0.1362], ["Si", 0.002, 0.9983, 0.0884], ["Si", 0.2521, 0.2476, 0.0922], ["Si", 0.9991, 0.4999, 0.0908], ["Si", 0.2499, 0.7525, 0.0889], ["Si", 0.4982, 0.0017, 0.0883], ["Si", 0.7514, 0.2504, 0.089], ["Si", 0.5029, 0.5012, 0.093], ["Si", 0.7448, 0.7527, 0.0898], ["Si", 0.1315, 0.376, 0.0478], ["Si", 0.3723, 0.1298, 0.0431], ["Si", 0.1254, 0.8712, 0.0396], ["Si", 0.3871, 0.6294, 0.0474], ["Si", 0.6226, 0.3796, 0.0459], ["Si", 0.8784, 0.1282, 0.0419], ["Si", 0.6221, 0.8788, 0.0404], ["Si", 0.8713, 0.6236, 0.0461], ["Si", 0.0323, 0.2361, 0.0006], ["Si", 0.2357, 0.019, 0.9965], ["Si", 0.9691, 0.7634, 0.9982], ["Si", 0.2756, 0.4894, 0.0065], ["Si", 0.4757, 0.2827, 0.0011], ["Si", 0.7716, 0.9837, 0.9966], ["Si", 0.5215, 0.7267, 0.9951], ["Si", 0.731, 0.5176, 0.9995], ["Y", 0.1782, 0.4163, 0.8193], ["Zr", 0.5215, 0.7032, 0.7209], ["O", 0.0589, 0.6101, 0.6988], ["O", 0.8734, 0.7239, 0.79], ["Y", 0.6725, 0.7954, 0.8108], ["Zr", 0.7574, 0.6648, 0.5836], ["O", 0.3451, 0.0298, 0.8532], ["O", 0.4403, 0.3461, 0.5716], ["O", 0.4594, 0.7506, 0.9462], ["Y", 0.6234, 0.398, 0.5394], ["O", 0.5445, 0.0386, 0.7483], ["Y", 0.0455, 0.1332, 0.9046], ["O", 0.222, 0.4228, 0.747], ["O", 0.2177, 0.8824, 0.786], ["O", 0.1757, 0.4491, 0.5829], ["O", 0.5042, 0.0603, 0.4981], ["O", 0.8015, 0.4468, 0.5703], ["O", 0.2164, 0.5641, 0.965], ["Zr", 0.9925, 0.4665, 0.5693], ["O", 0.116, 0.1123, 0.4707], ["Y", 0.0223, 0.4205, 0.7164], ["O", 0.4764, 0.7914, 0.782], ["O", 0.3009, 0.122, 0.7659], ["O", 0.6853, 0.8058, 0.7345], ["O", 0.1319, 0.2294, 0.7002], ["O", 0.3858, 0.6558, 0.5294], ["O", 0.5702, 0.1265, 0.5857], ["O", 0.9462, 0.6465, 0.577], ["O", 0.8376, 0.5061, 0.7315], ["Y", 0.3556, 0.5677, 0.9033], ["O", 0.0392, 0.5213, 0.5024], ["O", 0.8718, 0.8742, 0.9857], ["O", 0.1889, 0.4686, 0.8877], ["O", 0.679, 0.8474, 0.5807], ["O", 0.2034, 0.1095, 0.582], ["Y", 0.0391, 0.5018, 0.9313], ["O", 0.75, 0.0027, 0.8051], ["O", 0.4045, 0.9435, 0.5916], ["O", 0.6129, 0.1563, 0.8674], ["O", 0.8127, 0.8345, 0.8747], ["Zr", 0.7211, 0.0058, 0.7331], ["O", 0.898, 0.9256, 0.7042], ["O", 0.8731, 0.3753, 0.4678], ["Y", 0.7683, 0.6624, 0.9092], ["O", 0.9951, 0.2752, 0.5666], ["O", 0.9782, 0.6916, 0.9505], ["Y", 0.1481, 0.2737, 0.626], ["O", 0.6852, 0.3494, 0.6525], ["O", 0.7314, 0.0296, 0.9472], ["O", 0.5483, 0.2352, 0.9582], ["O", 0.4933, 0.3353, 0.7094], ["Zr", 0.2932, 0.712, 0.7984], ["Y", 0.247, 0.5951, 0.6742], ["Y", 0.309, 0.4572, 0.5296], ["O", 0.1762, 0.9523, 0.6868], ["O", 0.8003, 0.725, 0.6445], ["Y", 0.8439, 0.5247, 0.8073], ["O", 0.1298, 0.6348, 0.8117], ["O", 0.4817, 0.4313, 0.489], ["O", 0.2975, 0.9734, 0.9502], ["O", 0.9549, 0.9529, 0.4916], ["Zr", 0.516, 0.0243, 0.6419], ["O", 0.4683, 0.6048, 0.6633], ["O", 0.7803, 0.4695, 0.95], ["Y", 0.0017, 0.7726, 0.8432], ["O", 0.7095, 0.3642, 0.8086], ["O", 0.0719, 0.9645, 0.864], ["Zr", 0.0403, 0.0608, 0.706], ["O", 0.5821, 0.5522, 0.7568], ["O", 0.9815, 0.3875, 0.6427], ["O", 0.5246, 0.4447, 0.8871], ["O", 0.6937, 0.0314, 0.6648], ["O", 0.9259, 0.5831, 0.874], ["O", 0.1235, 0.12, 0.9803], ["Y", 0.0202, 0.0874, 0.5461], ["Y", 0.6865, 0.3641, 0.7255], ["O", 0.5932, 0.5746, 0.5834], ["Zr", 0.3229, 0.2823, 0.7232], ["Y", 0.3519, 0.9469, 0.7284], ["Y", 0.8352, 0.2549, 0.6184], ["O", 0.0267, 0.0831, 0.774], ["O", 0.3261, 0.7023, 0.7295], ["Y", 0.0034, 0.768, 0.5229], ["O", 0.4798, 0.8592, 0.6752], ["O", 0.6407, 0.6342, 0.9804], ["Y", 0.4952, 0.413, 0.6413], ["O", 0.2944, 0.3865, 0.6615], ["O", 0.9853, 0.3785, 0.7932], ["Zr", 0.5354, 0.464, 0.8178], ["O", 0.3857, 0.1132, 0.6731], ["O", 0.5701, 0.9037, 0.8711], ["O", 0.7954, 0.7309, 0.5095], ["O", 0.83, 0.0783, 0.5748], ["Y", 0.3878, 0.1425, 0.5514], ["O", 0.8625, 0.1566, 0.8769], ["O", 0.3982, 0.8617, 0.4793], ["Y", 0.4574, 0.7365, 0.5994], ["Y", 0.8828, 0.7073, 0.7132], ["Zr", 0.1784, 0.049, 0.8156], ["Y", 0.8814, 0.202, 0.8038], ["Y", 0.2069, 0.9167, 0.6153], ["O", 0.797, 0.1857, 0.7363], ["Y", 0.4858, 0.1265, 0.8122], ["O", 0.0012, 0.3005, 0.9522], ["O", 0.7088, 0.229, 0.5019], ["O", 0.3751, 0.3898, 0.9842], ["Zr", 0.3981, 0.8979, 0.8979], ["O", 0.3154, 0.7579, 0.8701], ["O", 0.0248, 0.9015, 0.5815], ["Y", 0.6774, 0.0225, 0.5366], ["O", 0.9713, 0.1116, 0.6459], ["O", 0.3693, 0.5516, 0.8265], ["O", 0.2774, 0.2652, 0.5014], ["O", 0.6764, 0.6133, 0.8457], ["Y", 0.8463, 0.9314, 0.6286], ["O", 0.435, 0.3162, 0.7987], ["O", 0.1879, 0.7629, 0.5045], ["O", 0.1308, 0.2135, 0.8483], ["Y", 0.6594, 0.3107, 0.9091], ["O", 0.6356, 0.5978, 0.4693], ["O", 0.2685, 0.7281, 0.621], ["Zr", 0.7308, 0.013, 0.8791]]}, "definitions": "The barrier for holes is the channel's valence edge less the insulator's, and that for electrons is the insulator's conduction edge less the channel's. By our own rule, the glass's valence edge passes over one filled level for every 20 anions, which in oxides usually puts it 0.2 to 0.7 eV under the highest, and with nitrogen can put it further. Its conduction edge passes over up to as many empty levels that are spread over fewer than ten atoms.", "run_times": ["r²SCAN and HSE06 on the channel's crystal in our DFT code (8 atoms): 26 s on 16 vCPUs (Intel Xeon).", "melt, quench and vibrations of the glass with PET-MAD, 6 runs (98 atoms): 1,967 to 2,085 s each on 4 vCPUs (AMD EPYC).", "r²SCAN relaxation of the glass in our DFT code, 6 runs (98 atoms): 103 to 769 s each on 16 vCPUs (AMD EPYC, Intel Xeon).", "levels of the glass in our DFT code, once with HSE06 and twice with dielectric-dependent PBE0, 6 runs (98 atoms): 238 to 758 s each on 16 vCPUs (AMD EPYC, Intel Xeon).", "melt and quench of the insulator on the channel with PET-MAD, 10 runs (210 atoms): 757 to 1,905 s each on 16 vCPUs (AMD EPYC, Intel Xeon).", "r²SCAN relaxation of the stack in our DFT code, 10 runs (210 atoms): 91 to 333 s each on 16 vCPUs (AMD EPYC, Intel Xeon)."]}